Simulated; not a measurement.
{"formula": "Y2MgCo", "space_group": "P4/mmm", "property": "magnetic ground state among collinear orders", "method": {"name": "r²SCAN", "program": "dft", "known_error": "On metals of V to Ni other than oxides and halides in our tests, it told rightly whether a magnet has a net moment or is an antiferromagnet in 82 of 96, made strong magnets' net moments 14% too large on average, and gave moments to 13 of 22 that have no magnetic order. Its competing phases and elements may have used any of our builds. Put on one zero, their energies agreed within 0.13 meV per atom in nine of ten, but about one magnetic run in fifty ended in another state."}, "notes": ["The moments are spins alone, and a site's is that within a sphere whose radius is about 0.4 of its atom's shortest bond.", "The polarisation is averaged over about 0.1 eV.", "Moments that are too large can reverse the polarisation's sign, as they do in iron.", "In our tests r²SCAN made most magnetic metals' net moments too large, a few by over half. A weak moment can be several times too large, and even a large one may not be real."], "caution": "Some of these results are doubtful; see the notes after them.", "values": {"magnetic_order": "ferromagnetic", "kind_of_order_is_decided_in_this_method": true, "net_moment_μB_per_formula_unit": 1.03, "magnetisation_T": 0.13, "site_moments_μB": {"Y": -0.12, "Mg": 0.07, "Co": 1.58}, "spin_polarisation_at_fermi_level_percent": 73, "list_of_orders": [{"order": "parallel spins", "energy_meV_per_magnetic_atom": 0}, {"order": "spins opposed in none of the Co–Co pairs at 3.45 Å, none at 4.88 Å and half at 8.07 Å", "energy_meV_per_magnetic_atom": 17.2}, {"order": "spins opposed in none of the Co–Co pairs at 3.45 Å, none at 4.88 Å and all at 8.07 Å", "energy_meV_per_magnetic_atom": 19.4}, {"order": "spins opposed in half of the Co–Co pairs at 3.45 Å, all at 4.88 Å and all at 8.07 Å", "energy_meV_per_magnetic_atom": 135}, {"order": "spins opposed in all of the Co–Co pairs at 3.45 Å, none at 4.88 Å and all at 8.07 Å", "energy_meV_per_magnetic_atom": 240}]}, "structure": {"cell": {"a": 3.45, "c": 8.055}, "sites": [["Y", "2g", 0, 0, 0.2976], ["Mg", "1c", 0.5, 0.5, 0], ["Co", "1d", 0.5, 0.5, 0.5]], "relaxed_in": "r²SCAN", "starting_structure": "a calculated one from the Alexandria database"}, "ground_state": {"method": "r²SCAN", "program": "dft", "energy_above_hull_meV_per_atom": 0}, "notes_on_the_results": {"notes": ["By their coarse meshes of k-points, the list's energies can be several meV off.", "This is the lowest state found from nine collinear starts. The list's distances and energies, per Co, are from rougher runs with fewer k-points, on the structure relaxed from parallel spins. With the two compared states relaxed and with the full k-points, the best other state of short period (spins opposed in none of the pairs at 3.45 Å, none at 4.88 Å and all at 8.07 Å) lies 20 meV per Co higher. An order that turns over less often, as with two layers up and two down, or unevenly, as with one spin in four, lies closer to parallel spins, at +14.0 meV per Co with the full k-points, but isn't counted as the best other state. The list leaves out further states, from +146 up."]}}